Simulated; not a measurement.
{"step": "a step that breaks Ga137–O151, Ga138–H267 and H268–H269 and forms Ga137–H268 and H267–H269, which the search gave in place of Ga–H + H′₂ → Ga–H′ + HH′", "site": "a dangling bond on Ga, backed by three N", "place": "0.7 Å into the GaN from interface 1, the Ga face, (0001), of GaN under SiO₂", "stack": "SiO₂ on the polar faces of GaN", "model": "The clean cell has 266 atoms and is 11.5 × 11.5 Å in the plane. It repeats 12 Å of GaN and 13 Å of amorphous SiO₂, with no vacuum. In the plane the GaN has r²SCAN's lattice constant (a = 3.184 Å). The film is one small, fully bonded network of about 2.3 g/cm³, which stands in for the glass. Interface 1 has 12 Ga–O bonds to the film. Interface 2 has seven N–Si and four N–Ga bonds to the film, with four Ga atoms in the film beside it. Both faces' bonding was chosen by counting electrons, to fill every bond and to offset the crystal's polarisation. The cell has one threefold Ga atom and three threefold O atoms. The cell is one of 48 networks that were annealed by switching bonds under a model of springs, with six H atoms on chosen sorts of site. The learned potential PET-MAD relaxed the lowest, and r²SCAN chose among eight for a low energy, a clean gap, a small field in the channel and a usual density. The cell was aged until 47 anneals and pushes with PET-MAD proposed nothing that r²SCAN put 0.01 eV lower. r²SCAN then relaxed its atoms and its period. A real interface has many local structures, and this is only one.", "method": "Plane-wave PAW DFT in our DFT code, with waves that fade out about a cutoff of 510 eV and end at 561, the one k-point (¼, ¼, ¼) and 0.01 eV of Gaussian smearing. A model of springs sketched routes for this step, with its possible partners and the sides from which they meet. A learned potential followed those, and proposed 3 routes. The meta-GGA r²SCAN took a single point at each one's top, and relaxed the ends of each, with all atoms free in a fixed lattice. It ran a climbing-image nudged elastic band of five inner images on 2 of them, and the one with about the lowest top is given, with a preference for the named bonds and for low ends. The screened hybrid HSE06 then relaxed that route's ends and band again. The values in the double range-separated hybrid HISS are single points on HSE06's structures. The values in r²SCAN+rVV10 and the GGA RPBE are single points on r²SCAN's structures. The periodic images of each stage's fitted dipole are removed by this study's own model of layered dielectrics. Every functional's start, top and end were solved with a search for lower electronic states. This is one step at one site of one model, and another mechanism can be lower. The energies have no vibrations, tunnelling or temperature.", "known_errors": "Against 10 measured activation energies of H₂'s reaction with dangling bonds and of the H's loss, with zero-point terms, HSE06 was 0.35 eV off on average (16% of their size). That missed our marks, but beat predicting no change between like cases. The others' mean misses were: HISS 0.36 eV (17%), r²SCAN 0.39 eV (18%). At the Si and Ge of a channel, its barriers counted from H₂ in the gas were on average 0.33 eV too low (21%), and its energies to free an H atom 0.48 eV too high (18%). Some of the measured barriers count from H₂ dissolved in the oxide, which could move that first error by 0.1 eV (6%) either way. Those are all in Si, SiGe, SiC or SiO₂, and no other material's, passivant's or step's energy was checked. In 162 cases drawn at random, a wider search from another seed found a top over 0.1 eV lower in r²SCAN for 11, by up to 1.05 eV (65% of its barrier). In 124 cases, VASP's r²SCAN barrier on the same structures differed by 0.01 eV on average (0.9%).", "notes": ["The path was begun for the named step, so a more direct one between these ends can be much lower.", "In r²SCAN another route's end, with the products placed otherwise, lies 0.09 eV under this one's, so the barrier from there is that much higher."], "conventions": "The reaction energy is the end's less the start's. Each is this route's own local minimum, with the reactants or the products side by side, and their lowest form can lie well under it. Atoms keep their numbers in the clean stack, but for added ones and the site's own H, which follow those, and z runs across the layers. Each near atom is given in one periodic image, so a bond may cross the cell's edge. An IAO charge is an atom's charge in our DFT code's intrinsic atomic orbitals.", "bonds_in_HSE06": {"broken": ["Ga137–O151", "Ga138–H267", "H268–H269"], "formed": ["Ga137–H268", "H267–H269"]}, "barrier_eV": {"HSE06": 0.87, "HISS": 0.95, "r²SCAN": 0.86, "r²SCAN+rVV10": 0.87, "RPBE": 0.9}, "reverse_barrier_eV": {"HSE06": 0.3, "HISS": 0.43, "r²SCAN": 0.24, "r²SCAN+rVV10": 0.24, "RPBE": 0.21}, "reaction_energy_eV": {"HSE06": 0.57, "HISS": 0.52, "r²SCAN": 0.62, "r²SCAN+rVV10": 0.63, "RPBE": 0.69}, "eV over the neutral passivated site alone and H₂ in the gas": {"start": {"HSE06": 0.06, "HISS": 0.02, "r²SCAN": -0.03, "r²SCAN+rVV10": -0.14, "RPBE": 0.28}, "top": {"HSE06": 0.93, "HISS": 0.97, "r²SCAN": 0.83, "r²SCAN+rVV10": 0.73, "RPBE": 1.18}, "end": {"HSE06": 0.63, "HISS": 0.54, "r²SCAN": 0.59, "r²SCAN+rVV10": 0.49, "RPBE": 0.97}}, "agreement_of_the_functionals": {"spread_of_the_barrier": "0.09 eV, or 10% of HSE06's barrier", "all_give_the_reaction_energy_one_sign": true}, "paths": {"HSE06": {"distance_along_it_angstrom": [0.0, 1.47, 2.76, 3.96, 4.59, 5.06, 6.0], "uncorrected_energy_eV": [0.0, 0.14, 0.87, 0.6, 0.62, 0.63, 0.57], "lengths_angstrom": {"Ga137–O151": [2.14, 2.48, 2.6, 2.63, 2.63, 2.62, 2.62], "Ga137–H268": [3.07, 2.42, 1.68, 1.55, 1.54, 1.54, 1.54], "Ga138–H267": [1.53, 1.53, 1.73, 1.96, 1.98, 1.98, 1.98], "Ga138–H268": [3.95, 3.47, 2.99, 3.49, 3.61, 3.6, 3.57], "H267–H269": [2.6, 2.13, 0.93, 0.77, 0.76, 0.76, 0.77], "H268–H269": [0.75, 0.76, 1.11, 2.36, 2.96, 3.34, 2.73]}}, "r²SCAN": {"distance_along_it_angstrom": [0.0, 0.23, 1.46, 2.13, 2.84, 3.7, 4.57], "uncorrected_energy_eV": [0.0, 0.0, 0.15, 0.38, 0.86, 0.69, 0.62], "lengths_angstrom": {"Ga137–O151": [2.13, 2.15, 2.44, 2.56, 2.58, 2.61, 2.6], "Ga137–H268": [3.06, 2.97, 2.39, 2.09, 1.65, 1.55, 1.54], "Ga138–H267": [1.53, 1.53, 1.53, 1.54, 1.74, 1.94, 1.97], "Ga138–H268": [3.95, 3.87, 3.45, 3.11, 3.01, 3.42, 3.56], "H267–H269": [2.62, 2.52, 2.12, 1.66, 0.9, 0.77, 0.77], "H268–H269": [0.75, 0.75, 0.75, 0.77, 1.17, 2.09, 2.74]}}}, "hydrogen's_vibrations_in_r²SCAN": {"moving_atoms_with_all_others_held": ["H267", "H268", "H269"], "harmonic_modes_per_cm": {"start": [197, 271, 359, 447, 469, 572, 598, 2136, 4334], "top": [77, 432, 567, 814, 1023, 1113, 1401, 1566, 2314], "end": [282, 359, 430, 499, 816, 872, 937, 2016, 4006]}, "note": "The top's unstable mode needs atoms that are held here, so it isn't among these, and the top's zero-point term keeps a mode too many.", "zero_point_energy_to_add_eV": {"barrier": {"H": -0.005, "D": -0.003}, "reverse_barrier": {"H": -0.056, "D": -0.04}, "reaction_energy": {"H": 0.052, "D": 0.037}}}, "rates": {"about": "Estimates as (kT/h) exp(−barrier/kT), with any zero-point term above, and with no entropy or tunnelling. They are for atoms that already lie as at that end, so the supply of a reactant isn't in them. A barrier under 0.15 eV has none, nor has a path with no top between its ends, or an end that is held or that lies over a dip. The isotope ratio is from the harmonic partition functions of the modes above. An error of 0.1 eV is a factor of 18 at 125 °C, and of 6 at 400 °C.", "forward at 125 °C": {"log10_per_second": {"HSE06": 2.0, "HISS": 1.0, "r²SCAN": 2.1, "r²SCAN+rVV10": 2.0, "RPBE": 1.6}, "spread_in_decades": 1.1, "rate_over_that_with_D_for_every_moving_H": 1.6}, "forward at 400 °C": {"log10_per_second": {"HSE06": 6.7, "HISS": 6.1, "r²SCAN": 6.7, "r²SCAN+rVV10": 6.7, "RPBE": 6.4}, "spread_in_decades": 0.6, "rate_over_that_with_D_for_every_moving_H": 1.5}, "reverse at 125 °C": {"log10_per_second": {"HSE06": 9.8, "HISS": 8.2, "r²SCAN": 10.6, "r²SCAN+rVV10": 10.6, "RPBE": 11.0}, "spread_in_decades": 2.8, "rate_over_that_with_D_for_every_moving_H": 1.8}, "reverse at 400 °C": {"log10_per_second": {"HSE06": 11.3, "HISS": 10.3, "r²SCAN": 11.8, "r²SCAN+rVV10": 11.8, "RPBE": 12.0}, "spread_in_decades": 1.7, "rate_over_that_with_D_for_every_moving_H": 1.5}}, "electrons_in_HSE06": {"gap of GaN, eV": 3.21, "start": {"iao_charges": {"H267": -0.13, "H268": 0.02, "H269": 0.01, "Ga138": 0.66}}, "top": {"iao_charges": {"H267": -0.07, "H268": -0.11, "H269": 0.16, "Ga138": 0.82}}, "end": {"iao_charges": {"H267": 0.08, "H268": -0.11, "H269": 0.09, "Ga138": 0.87}, "localised orbitals over the valence edge of GaN": [{"eV": -0.08, "spin": "both", "filling": 1.0, "largest_shares": {"H268": 0.3, "N121": 0.18, "O151": 0.1, "Ga137": 0.07}}]}}, "ends_in_HSE06": {"start": [{"atom": "H267", "bonds_angstrom": {"Ga138": 1.531}}, {"atom": "H268", "bonds_angstrom": {"H269": 0.748}}, {"atom": "H269", "bonds_angstrom": {"H268": 0.748}}, {"atom": "Ga138", "bonds_angstrom": {"H267": 1.531, "N125": 1.963, "N124": 1.964, "N122": 1.991}, "bond_angles_degrees": [104.6, 106.5, 106.6, 112.3, 113.3, 113.6]}], "end": [{"atom": "H267", "bonds_angstrom": {"H269": 0.769}}, {"atom": "H268", "bonds_angstrom": {"Ga137": 1.541}}, {"atom": "H269", "bonds_angstrom": {"H267": 0.769}}, {"atom": "Ga138", "bonds_angstrom": {"N124": 1.872, "N125": 1.899, "N122": 1.919}, "bond_angles_degrees": [115.0, 115.2, 120.2]}]}, "near_atoms_in_HSE06_angstrom": {"start": {"H269": [-0.74, -0.91, 0.92], "H267": [-0.01, 1.44, 0.07], "H268": [-1.01, -1.6, 0.79], "Ga138": [-0.01, 1.49, -1.46], "Ga137": [1.01, -1.47, -1.52], "O266": [0.8, 0.44, 2.1], "O151": [2.15, -0.44, -0.04], "N124": [1.26, 0.25, -2.3], "Si191": [2.24, -0.07, 1.57], "N122": [-1.83, 0.92, -2.04], "Ga136": [-2.29, -0.94, -1.56], "Si198": [-0.23, 1.54, 2.69], "O226": [-1.74, 1.0, 2.45], "N121": [-0.8, -2.11, -1.99], "Ga140": [2.99, 0.61, -1.52], "O259": [0.08, 3.0, 2.08], "N125": [0.5, 3.26, -2.15], "O153": [-3.28, -2.21, -0.07], "O263": [1.26, -3.34, 1.74], "O154": [-0.79, -4.2, 0.41], "O228": [-3.61, -0.82, 2.2], "Ga109": [1.32, 0.22, -4.19], "O229": [2.06, 3.87, 0.54], "Ga143": [2.18, 3.76, -1.29], "H155": [-1.05, 4.44, 0.04], "Ga107": [-1.75, 0.95, -4.07], "Ga141": [-0.84, 4.49, -1.47], "N93": [-0.01, 1.5, -4.75], "Ga110": [0.49, 3.26, -4.07]}, "top, those over 0.1 Å from the start": {"H269": [0.0, 0.0, 0.0], "H267": [-0.11, 0.92, 0.03], "H268": [0.14, -1.11, 0.0], "Ga138": [-0.04, 1.4, -1.63], "Ga137": [0.81, -1.56, -1.46], "O266": [0.89, 0.5, 2.12], "O151": [2.44, -0.2, 0.05], "N124": [1.24, 0.15, -2.28], "Si191": [2.39, 0.05, 1.63], "Ga136": [-2.35, -1.02, -1.58], "N121": [-0.94, -2.21, -2.13], "O154": [-0.66, -4.16, 0.35]}, "end, those over 0.1 Å from the start": {"H269": [0.13, 1.14, 0.17], "H267": [-0.1, 1.87, 0.12], "H268": [0.38, -1.59, 0.1], "Ga138": [-0.03, 1.41, -1.81], "Ga137": [0.82, -1.6, -1.37], "O151": [2.44, -0.11, 0.05], "N124": [1.24, 0.11, -2.27], "Si191": [2.36, 0.06, 1.63], "Ga136": [-2.33, -1.03, -1.58], "N121": [-0.94, -2.21, -2.16], "O154": [-0.71, -4.25, 0.36], "H155": [-1.02, 4.32, 0.04]}}, "other_routes_in_r²SCAN": ["Its top lies 0.39 eV under the given one's, and in it H267–H268 also breaks and H268–H269 doesn't change as named."], "run_times": ["r²SCAN relaxation in our DFT code (266 atoms): 59 s on 16 vCPUs (AMD EPYC).", "r²SCAN single point with a search for lower states in our DFT code, 4 runs (266 to 268 atoms): 203 to 535 s each on 16 vCPUs (AMD EPYC, Intel Xeon).", "sketches of the reaction's routes from a model of springs: 4 s on 2 vCPUs (AMD EPYC).", "searches for saddles and their ends with a learned potential, and not DFT (268 atoms): 88 s on one shared H100.", "r²SCAN single point in our DFT code, 3 runs (268 atoms): 98 to 165 s each on 16 vCPUs (AMD EPYC 9755, Intel Xeon).", "r²SCAN relaxation of a reaction's end in our DFT code, 6 runs (268 atoms): 130 to 423 s each on 16 vCPUs (AMD EPYC 9755, Intel Xeon).", "r²SCAN elastic band in our DFT code, 2 runs (268 atoms): 1,135 to 2,377 s each on 16 vCPUs (AMD EPYC, Intel Xeon).", "HSE06 relaxation in our DFT code (266 atoms): 371 s on 16 vCPUs (AMD EPYC).", "HSE06 single point with a search for lower states in our DFT code (266 atoms): 41 s on one H200.", "HSE06 relaxation of a reaction's end in our DFT code, 2 runs (268 atoms): 286 to 393 s each on 16 vCPUs (AMD EPYC).", "HSE06 elastic band in our DFT code (268 atoms): 7,849 s on 32 vCPUs (Intel Xeon).", "HSE06 single point with a search for lower states in our DFT code, 3 runs (268 atoms): 39 to 41 s each on one H100.", "HISS single point with a search for lower states in our DFT code, 3 runs (268 atoms): 54 s each on one H100.", "HISS single point with a search for lower states in our DFT code (266 atoms): 93 s on one H200.", "RPBE single point with a search for lower states in our DFT code, 4 runs (266 to 268 atoms): 121 to 625 s each on 16 vCPUs (AMD EPYC, Intel Xeon).", "r²SCAN+rVV10 single point with a search for lower states in our DFT code, 4 runs (266 to 268 atoms): 174 to 279 s each on 16 vCPUs (AMD EPYC, Intel Xeon).", "r²SCAN displacements of hydrogen in our DFT code, 3 runs (268 atoms): 724 to 861 s each on 16 vCPUs (AMD EPYC, Intel Xeon)."]}